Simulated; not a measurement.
{"formula": "Fe2GeI8", "space_group": "C2/m", "property": "magnetic ordering temperature, exchange couplings and magnons", "method": {"name": "r²SCAN+U+rVV10 (U = 2.5 eV on Fe) fit to collinear orders' energies, with a classical Monte Carlo", "program": "The DFT code and UppASD 6.0.2", "known_error": "On oxides and fluorides with a U it was mostly too low, and came within a quarter of the measured ordering temperature for 7 of 9 in our first test but only 1 of 11 in a second, where it gave 0.1 to 2 times the measured one, and it was far too high for a ferromagnetic iodide."}, "notes": ["These values belong to the calculated collinear order, which may well not be the real one, and another order would have others.", "The couplings are from the energies of collinear orders, with the relaxed crystal held. 16 runs were made, in cells of up to 22 atoms. The k-meshes have 12 to 24 points.", "The model leaves out anisotropy, which can hold a collinear order against a small gain.", "The Curie–Weiss temperature is much rougher than an ordering temperature, and can have the wrong sign where couplings compete.", "A coupling's neighbours are the number of such pairs that an atom of its first site has, on average.", "With the same couplings, quantum spins S would have mean-field and Curie–Weiss temperatures (S + 1)/S times as large as these classical ones.", "With a U the couplings and magnons may still be too strong. Classical spins order too low, which can hide that in the temperature.", "The values leave out spin–orbit coupling.", "The remaining notes are on the crystal's structure and ground state.", "In our tests on five chlorides and bromides, the gap in r²SCAN with a U was up to 1.5 eV too narrow.", "r²SCAN+U+rVV10 can choose the wrong magnetic order, or give one to a crystal that really has none."], "caution": "Some of these results are doubtful; see the notes after them.", "values": {"neel_temperature_K": null, "mean_field_temperature_K": null, "curie_weiss_temperature_K": -141, "model_keeps_the_order": false, "magnon_bandwidth_meV": null, "mean_spins_with_what_they_induce_μB": {"Fe": 5.0}, "chief_couplings": [{"pair": "Fe–Fe", "distance_Å": 5.13, "neighbours": 2, "spins": "opposed", "J_meV": -2.33}, {"pair": "Fe–Fe", "distance_Å": 5.28, "neighbours": 1, "spins": "parallel", "J_meV": -4.28}, {"pair": "Fe–Fe", "distance_Å": 6.9, "neighbours": 2, "spins": "parallel", "J_meV": -0.23}, {"pair": "Fe–Fe", "distance_Å": 6.99, "neighbours": 2, "spins": "opposed", "J_meV": -6.55}, {"pair": "Fe–Fe", "distance_Å": 7.49, "neighbours": 1, "spins": "parallel", "J_meV": -2.4}, {"pair": "Fe–Fe", "distance_Å": 8.45, "neighbours": 4, "spins": "opposed", "J_meV": -2.49}, {"pair": "Fe–Fe", "distance_Å": 8.53, "neighbours": 2, "spins": "parallel", "J_meV": -0.75}]}, "structure": {"cell": {"a": 14.586, "b": 8.528, "c": 6.899, "beta": 93.24}, "sites": [["Fe", "4i", 0.1747, 0, 0.6228], ["Ge", "2a", 0, 0, 0], ["I", "4i", 0.1754, 0, 0.2503], ["I", "4i", 0.3399, 0, 0.7443], ["I", "8j", 0.086, 0.2382, 0.7513]], "relaxed_in": "r²SCAN+U+rVV10 (U = 2.5 eV on Fe)", "starting_structure": "a calculated one from the Alexandria database"}, "ground_state": {"method": "r²SCAN+U+rVV10", "program": "dft", "energy_above_hull_meV_per_atom": 129, "magnetic_order": "antiferromagnetic"}, "notes_on_the_results": {"notes": ["They are fitted to E = −Σ J e·e over pairs of unit vectors, so a positive J favours parallel spins. There are 7 couplings, out to 8.5 Å, which take in those of longer bonds. The fit misses the energies by 0.23 meV per spin, where those energies span 28 meV per spin.", "All of one atom's couplings add up to: Fe +19.1 meV. In such a sum each counts as positive where it favours this order. In the model, parallel spins lie 28 meV per spin above this order, with the structure held.", "Cooled in UppASD, the model ends in a spiral or canted state, 0.65 meV per spin below this order. That gain is 6.4% of the cooled state's energy. In that state the Fe–Fe pairs at 5.13 Å that are opposed in this order have a mean cosine of −0.24, and the Fe–Fe pairs at 5.28 Å that are parallel in this order have a mean cosine of −0.38.", "In a classical Monte Carlo (UppASD) the cooled state orders at 42 K, against 79 K in mean field. Since that state isn't the collinear order that was calculated, neither of its temperatures is given as a value.", "The remaining notes are on the crystal's structure and ground state.", "The crystal's relaxation moved far from the starting structure."]}, "run_times": {"this_property": ["r²SCAN+U+rVV10 single point, 14 runs (22 atoms, spin-polarised): from 14 s (18 k-points) to 36 s (16 k-points) on 16 vCPUs, summing to 4.6 min.", "r²SCAN+U+rVV10 single point, 2 runs (11 atoms, 24 k-points, spin-polarised): 29 to 39 s each on 4 vCPUs (Intel Xeon).", "UppASD, classical Heisenberg Monte Carlo temperature scan with the model's ground state (4 spins and 28 couplings per cell, supercells of some thousands of spins): 34 s on 16 vCPUs (AMD EPYC).", "Together these used 87 vCPU-minutes."]}}